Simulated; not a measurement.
{"reaction": "SnF4 + H2O → SnF3(OH) + HF", "what": "Exchange of F in tin tetrafluoride with H2O, in the gas", "ligands": {"OH": "hydroxo"}, "about": "Each species is calculated as one uncharged molecule in vacuum, in its lowest form found, whatever its form in a real solid, liquid or vapour. Molecules are chosen to fill series, and some have never been made.", "series": ["Exchange of F in MF4 with H2O, in the gas", "Exchange of X in SnX4 with H2O, in the gas", "Exchange of F in SnF4 with a co-reactant, in the gas"], "method": {"program": "The DFT code, in Gaussian basis sets, with all electrons and scalar relativity (X2C).", "structures": "Shapes, conformers and spins were searched with the learned potential OrbMol-v2. The lowest few of each spin were then relaxed in PBE0-D3(BJ), which also gave the harmonic vibrations. That used x2c-TZVPPall on C and H, and the energies' basis on other atoms.", "energies": "Single points on those structures, each with a search for lower electronic states, in x2c-TZVPPall (quadruple zeta from K on) with added diffuse functions, and with no counterpoise correction. Open shells are unrestricted, and so is a singlet where that lowers it. Each species has the spin that is lowest in ωB97M-V, which is the main method. ωB97M(2) is a double hybrid.", "CCSD(T)": "On restricted Hartree–Fock orbitals, in x2c-TZVPPall, plus MP2's change on going to x2c-QZVPPall with added diffuse functions. Hf to Hg instead have cc-pwCVTZ-PP and cc-pwCVQZ-PP, with core potentials. The valence is correlated, with any shells just under it, and the rest is frozen. It isn't extrapolated to a complete basis.", "thermal_terms": "An ideal gas at 1 bar, of rigid rotors with PBE0-D3(BJ)'s unscaled harmonic vibrations. The entropy of modes under about 100 cm⁻¹ is damped by Grimme's formula. Only one conformer counts, so entropies and free energies of floppy molecules are rough. All the methods share these terms, and the spin–orbit shift.", "charges_and_bond_orders": "Intrinsic charges and spin populations come from the DFT code's own form of intrinsic atomic orbitals, and bond orders are Wiberg–Mayer indices in similar orbitals.", "spin_orbit_coupling": "Its shift is that of self-consistent two-component PBE0, in a triple-zeta basis with spin–orbit core potentials on heavy atoms. A light degenerate radical has its first-order lowering instead, and a free F, Cl or Br atom has its hydride's shift plus that lowering (an atom's from the DFT code's built-in PBE atom)."}, "check_against_measurements": "This reaction counts as unchecked, as the check had too few cases like it. On 30 measured exchange enthalpies (nearly all the mean, per ligand, of replacing all of a centre's halides, methyls or hydrides with HF or water), ωB97M-V is off by a mean of 5 kJ/mol (11%), and passes the marks that were set beforehand.", "check_of_the_search": "Of 139 random reactions that were searched again, with 2.5 times the effort and other random starts, 0 of 263 species and 2 of 32 saddles came out over 4 kJ/mol lower. The largest fall in a barrier was 41 kJ/mol (13%). The reaction enthalpies moved by a mean of 0.1 kJ/mol (0.04%). That leaves out 1 whose repeat hadn't ended.", "products_less_reactants": {"enthalpy_at_298_K_kJ_per_mol": {"ωB97M-V": 16.7, "PBE0-D3(BJ)": 14.9, "r²SCAN-D4": 19.0, "ωB97M(2)": 15.5, "CCSD(T)": 11.9}, "agreement": "The 5 values agree on its sign. They span 7 kJ/mol, or 43% of ωB97M-V's.", "its_parts_kJ_per_mol": {"ωB97M-V electronic energy": 18.8, "spin–orbit shift": -0.1, "PBE0-D3(BJ) zero-point energy": -3.0, "heating to 298 K": 0.9}, "PBE0-D3(BJ)_entropy_at_298_K_J_per_mol_K": 19, "ωB97M-V_Gibbs_energy_at_1_bar_kJ_per_mol": {"298 K": 11, "500 K": 7, "700 K": 3}, "D3(BJ)_dispersion's_part_of_PBE0's_value_kJ_per_mol": -1.2}, "barrier": {"path": "One step, in the reactant's spin, in which one molecule of the co-reactant binds to the centre, and passes a hydrogen to the leaving ligand's donor atom. No other mechanism was searched, and one may be faster. Any complex of the two reactants isn't calculated here. Where a Lewis acid meets a base such as NH3 or H2O, the barrier from their complex can be higher by 100 kJ/mol or more.", "search": "It's the lowest found in 16 tries with the learned potential OrbMol-v2, refined in PBE0-D3(BJ). It was followed downhill to both sides in PBE0-D3(BJ) too.", "check_against_measurements": "This kind of step is unchecked, as the check had no such case. A check on 9 measured activation energies (of β-hydride elimination from alkyls of B, Al and Ga, and of the decay of SiH4, Si2H6 and GeH4) missed its marks, as only 5 gave a saddle in PBE0. With ωB97M-V added for such saddles, 9 of the same cases give one, and ωB97M-V is off by a mean of 10 kJ/mol (6.3%), and most on Si2H6, whose saddle lies under its products. Its changes between like molecules are 83% off, and too few are clear for a verdict.", "notes": ["The saddle lies below the separate reactants, which first bind to each other.", "In enthalpy the saddle lies below the separate products, so parting those takes more than this barrier."], "from_the_separate_reactants_to_the_saddle_without_tunnelling": {"enthalpy_at_298_K_kJ_per_mol": {"ωB97M-V": -5.1, "PBE0-D3(BJ)": -8.0, "r²SCAN-D4": -18.1, "ωB97M(2)": -1.4, "CCSD(T)": -1.0}, "agreement": "The 5 values leave its sign open, as at least one is within 4 kJ/mol of zero. They span 17 kJ/mol, or 335% of ωB97M-V's.", "its_parts_kJ_per_mol": {"ωB97M-V electronic energy": 0.4, "spin–orbit shift": 0.1, "PBE0-D3(BJ) zero-point energy": 0.3, "heating to 298 K": -5.9}, "PBE0-D3(BJ)_entropy_at_298_K_J_per_mol_K": -135, "ωB97M-V_Gibbs_energy_at_1_bar_kJ_per_mol": {"298 K": 35, "500 K": 63, "700 K": 91}, "D3(BJ)_dispersion's_part_of_PBE0's_value_kJ_per_mol": -5.1}, "saddle_in_PBE0-D3(BJ)": {"imaginary_wavenumber_cm⁻¹": 610, "breaking": [{"bond": "O–H", "length_Å": 1.247, "order": 0.39}, {"bond": "Sn–F", "length_Å": 2.167, "order": 0.28}], "forming": [{"bond": "F–H", "length_Å": 1.119, "order": 0.4}, {"bond": "Sn–O", "length_Å": 2.038, "order": 0.53}], "moving_hydrogen's_intrinsic_charge_e": 0.44, "centre's_intrinsic_charge_e": 2.16, "atoms_Å": "Sn 0.000 0.000 0.000; F -2.051 -0.310 -0.627; F -0.537 -0.043 1.800; F 1.716 0.805 0.078; F 0.432 -1.645 -0.810; O -0.835 1.481 -1.124; H -1.766 0.652 -1.124; H -0.392 1.772 -1.925"}}, "rates": {"method": "Transition-state theory for this one path, with no tunnelling or recrossing, for a free precursor molecule in 100 Pa of the co-reactant. It's capped where the step or its reverse would outrun the collisions of hard spheres 5 Å across. Where the two bind by over about 90 kJ/mol, most of the precursor can be held as their complex, and reacts more slowly than this. It's the forward rate alone, in the high-pressure limit, so a small molecule at a reactor's pressure can be far slower, and a surface far faster. The rates aren't checked against measurements, and an error of 10 kJ/mol changes one 8-fold at 300 °C. The methods share their entropies, whose error can be tenfold too, and isn't in the spread.", "200 °C": {"log10_of_the_rate_per_s": {"ωB97M-V": 3.4, "PBE0-D3(BJ)": 3.7, "r²SCAN-D4": 4.9, "ωB97M(2)": 3.0, "CCSD(T)": 3.0}, "spread_across_methods_in_powers_of_ten": 1.9, "in_ωB97M-V": {"set_by": "the saddle", "ΔH_kJ_per_mol": -5, "log10_of_the_prefactor_of_exp(−ΔH/RT)_per_s": 2.8}}, "300 °C": {"log10_of_the_rate_per_s": {"ωB97M-V": 3.4, "PBE0-D3(BJ)": 3.6, "r²SCAN-D4": 4.6, "ωB97M(2)": 3.0, "CCSD(T)": 3.0}, "spread_across_methods_in_powers_of_ten": 1.6, "in_ωB97M-V": {"set_by": "the saddle", "ΔH_kJ_per_mol": -5, "log10_of_the_prefactor_of_exp(−ΔH/RT)_per_s": 2.9}}, "400 °C": {"log10_of_the_rate_per_s": {"ωB97M-V": 3.3, "PBE0-D3(BJ)": 3.6, "r²SCAN-D4": 4.4, "ωB97M(2)": 3.1, "CCSD(T)": 3.0}, "spread_across_methods_in_powers_of_ten": 1.3, "in_ωB97M-V": {"set_by": "the saddle", "ΔH_kJ_per_mol": -4, "log10_of_the_prefactor_of_exp(−ΔH/RT)_per_s": 3.0}}}, "species": [{"species": "SnF4", "name": "tin tetrafluoride", "formula": "F4Sn", "spin": "singlet", "starts_relaxed": {"by the learned potential": 16, "by DFT, until clearly higher": 3}, "in_PBE0-D3(BJ)": {"bonds_to_the_centre": [{"ligand": "F", "count": 4, "distances_Å": {"Sn–F": 1.878}, "bond_order": 0.66, "relaxed_force_constant_N_per_m": 445, "ligand's_intrinsic_charge_e": -0.56}], "angles_degrees": {"F–Sn–F": [109, 110]}, "centre's_charge_e": {"intrinsic": 2.25, "Bader": 2.73}, "dipole_moment_D": 0.01, "highest_filled_level_eV": -12.44, "orbital_gap_eV": 8.8, "zero_point_energy_kJ_per_mol": 21.2, "entropy_at_298_K_J_per_mol_K": 325, "strongest_harmonic_infrared_bands_[cm⁻¹,km/mol]": [[183, 129], [686, 277]], "atoms_Å": "Sn 0.000 0.000 0.000; F -1.340 -0.125 -1.311; F -0.674 0.909 1.499; F 1.472 0.939 -0.695; F 0.541 -1.726 0.506"}}, {"species": "H2O", "name": "water", "formula": "H2O", "smiles": "O", "spin": "singlet"}, {"species": "SnF3(OH)", "name": "trifluoro(hydroxo)tin", "formula": "HF3OSn", "spin": "singlet", "starts_relaxed": {"by the learned potential": 24, "by DFT, until clearly higher": 4}, "in_PBE0-D3(BJ)": {"bonds_to_the_centre": [{"ligand": "F", "count": 3, "distances_Å": {"Sn–F": 1.885}, "bond_order": 0.65, "relaxed_force_constant_N_per_m": 418, "ligand's_intrinsic_charge_e": -0.57}, {"ligand": "OH", "count": 1, "distances_Å": {"Sn–O": 1.922}, "bond_order": 0.82, "relaxed_force_constant_N_per_m": 383, "ligand's_intrinsic_charge_e": -0.43}], "angles_degrees": {"F–Sn–F": [106, 108, 109], "F–Sn–O": [111, 112]}, "centre's_charge_e": {"intrinsic": 2.15, "Bader": 2.66}, "dipole_moment_D": 2.29, "highest_filled_level_eV": -10.49, "orbital_gap_eV": 7.41, "zero_point_energy_kJ_per_mol": 50.1, "entropy_at_298_K_J_per_mol_K": 359, "strongest_harmonic_infrared_bands_[cm⁻¹,km/mol]": [[181, 78], [670, 187], [685, 103], [896, 67], [3880, 116]], "atoms_Å": "Sn 0.000 0.000 0.000; F -0.472 -1.599 -0.878; F -1.553 1.061 0.201; F 0.589 -0.503 1.718; O 1.355 0.958 -0.969; H 1.078 1.845 -1.216"}}, {"species": "HF", "name": "hydrogen fluoride", "formula": "HF", "smiles": "F", "spin": "singlet"}], "run_times": ["search over shapes, conformers and spins, with the learned potential OrbMol-v2, 4 runs (2 to 6 atoms): 10 to 38 s each on 4 vCPUs (AMD EPYC).", "PBE0-D3(BJ) relaxations and vibrations, in the DFT code, 4 runs (2 to 6 atoms): 4 to 293 s each on 4 vCPUs (AMD EPYC).", "single points in four functionals, with PBE0's charges and bond orders, in the DFT code, 5 runs (2 to 8 atoms): 9 to 73 s each on 4 vCPUs (AMD EPYC).", "PBE0 single points without and with spin–orbit coupling, in the DFT code, 5 runs (2 to 8 atoms): 3 to 9 s each on 4 vCPUs (AMD EPYC).", "CCSD(T) in a triple-zeta basis, and MP2 in a quadruple-zeta one, in the DFT code, 2 runs (5 to 6 atoms): 23 to 29 s each on 8 vCPUs (AMD EPYC).", "CCSD(T) in a triple-zeta basis, and MP2 in a quadruple-zeta one, in the DFT code, 2 runs (2 to 3 atoms): 3 s each on 4 vCPUs (AMD EPYC).", "search for the saddle point, with the learned potential OrbMol-v2 (8 atoms): 79 s on 4 vCPUs (AMD EPYC).", "PBE0-D3(BJ) saddle search and vibrations, in the DFT code (8 atoms): 361 s on 4 vCPUs (AMD EPYC).", "CCSD(T) in a triple-zeta basis, and MP2 in a quadruple-zeta one, in the DFT code (8 atoms): 49 s on 16 vCPUs (AMD EPYC)."]}